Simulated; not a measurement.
{"formula": "TlS", "space_group": "I4/mcm", "property": "the band gap in the modified Becke–Johnson potential, a semilocal stand-in for a hybrid", "method": {"name": "the mBJ potential, starting from the crystal as relaxed in r²SCAN+rVV10", "program": "VASP 6.6.1", "run_in": "mBJ", "in_general": "Tran and Blaha's potential (2009) is made for gaps. It is self-consistent on the ground state's structure and magnetic order, without spin–orbit coupling. In our tests against measured gaps, it erred by 0.2 eV without bias for 29 common s–p semiconductors, where r²SCAN was 0.55 too low. mBJ averaged 0.7 too low for wide-gap insulators, 0.4 for empty d shells and 1.3 for copper(I). Open d shells can be far off. VASP gives the potential and its levels, and our own scripts find the band edges.", "caveats": ["The authors of mBJ fitted its two parameters to the measured band gaps of 23 solids, and this crystal may have been among them."]}, "values": {"band_gap_in_mBJ_in_eV": 0.91, "excess_of_the_least_direct_gap_over_the_band_gap_in_mBJ_in_eV": 0.65}, "structure": {"cell": {"a": 7.761, "c": 6.855}, "sites": [["Tl", "4a", 0, 0, 0.25], ["Tl", "4b", 0, 0.5, 0.25], ["S", "8h", 0.1745, 0.6745, 0]], "relaxed_in": "r²SCAN+rVV10", "starting_structure": "a measured one from the Crystallography Open Database"}, "notes_on_the_results": {"notes": ["Band gap in mBJ, by VASP, on the structure that r²SCAN+rVV10 gave: 0.91 eV, indirect, from the zone-boundary point k = (1, 0, 0) to a point near k = (0.5, 0.5, 0.25). The least direct gap is 1.56 eV, at a point near k = (0, 0, 0.83). Here k is in the reciprocal axes of the conventional cell.", "The potential's strength c, which follows from the cell's mean of |∇ρ|/ρ, is 1.26. Becke and Johnson's own potential has c = 1.", "Band gap in r²SCAN+rVV10 itself, by our DFT code in the ground state: 0.60 eV, indirect, from the zone-boundary point k = (1, 0, 0) to a point near k = (0.5, 0.5, 0.26)."]}, "run_times": {"this_calculation": ["VASP, mBJ ground state and band-edge search (8 atoms, 5×5×5 k-mesh): 53 s on 16 vCPUs (AMD EPYC)."]}}